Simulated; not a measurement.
{"formula": "MgZrZn2", "space_group": "P4/mmm", "property": "plasma frequency and Fermi velocity", "method": {"name": "r²SCAN", "program": "The DFT code and BoltzTraP2 26.3.1", "known_error": "In our tests on 28 metals, its plasma frequencies missed the measured ones by 13% in the median and were mostly too high, most of all in the magnets Fe and FeSn, at 1.7 and 2.6 times the measured."}, "notes": ["BoltzTraP2 interpolated the bands from 273 irreducible k-points. The sums over the Fermi surface are at 300 K, without spin–orbit coupling. The plasma frequency is Drude's, unscreened. All electrons are taken to have one mean free path λ, which isn't calculated. Correlations that make electrons heavier are left out."], "caution": "The crystal's structure or ground state is in some doubt; see the notes after the results.", "structure": {"cell": {"a": 4.476, "c": 3.558}, "sites": [["Mg", "1a", 0, 0, 0], ["Zr", "1c", 0.5, 0.5, 0], ["Zn", "2e", 0, 0.5, 0.5]], "relaxed_in": "r²SCAN", "starting_structure": "a calculated one from the Alexandria database"}, "values": {"plasma_frequency_eV": 5.05, "rms_fermi_velocity_1e5_m_per_s": 6.82, "resistivity_times_mean_free_path_1e-16_ohm_m2": 13.5, "lowest_plasma_frequency_eV": 3.76, "highest_plasma_frequency_eV": 6.96, "resistivity_times_mean_free_path_along_best_axis_1e-16_ohm_m2": 7.51, "resistivity_times_mean_free_path_along_worst_axis_1e-16_ohm_m2": 22.3}, "ground_state": {"method": "r²SCAN", "program": "dft", "energy_above_hull_meV_per_atom": 36, "magnetic_order": "none"}, "notes_on_the_results": {"notes": ["The plasma frequency is 3.76 eV in the ab plane and 6.96 along c, with a root mean square of 5.05. On their own k-mesh, these sums have 0.37 states per eV and atom at the Fermi level.", "The resistivity times λ is 22.3 × 10⁻¹⁶ Ω m² in the ab plane and 7.51 along c, with a harmonic mean of 13.5.", "The remaining notes are on the crystal's structure and ground state.", "Learned potentials relaxed some other structures of this formula and put them higher, and DFT didn't calculate them, so one may still be lower."]}, "run_times": {"this_property": ["r²SCAN single point with band energies, 3 runs (4 atoms, 600 k-points): from 8 s (bands at 112 k-points) to 9 s (bands at 320 k-points) on 4 vCPUs (AMD EPYC), summing to 26 s.", "BoltzTraP2, band interpolation and Boltzmann transport, 2 runs (4 atoms, 4 bands): 6 s (273 irreducible k-points) and 7 s (112 irreducible k-points) on 4 vCPUs (Intel Xeon).", "Together these used 2.6 vCPU-minutes."]}}